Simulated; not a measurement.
{"formula": "MoPd6Al", "space_group": "P4/mmm", "property": "relaxed structure and formation energy", "method": {"name": "r²SCAN", "program": "dft", "known_error": "On alloys and other crystals with few anions or none in our tests, it missed measured formation enthalpies by 0.05 eV per atom and volumes by 1.5% on average. Its competing phases and elements may have used any of our builds. Put on one zero, their energies agreed within 0.13 meV per atom in nine of ten, but about one magnetic run in fifty ended in another state."}, "notes": ["A learned potential took the relaxation's first steps, and DFT finished it. No distortion of lower symmetry was looked for, except any that an order of spins or orbitals brings, so the crystal may be unstable against one.", "The hull is built from a list of measured and predicted phases of these elements, in the same method. Most of those were relaxed by a learned potential and then loosely by DFT, which in a few left the potential's cell as it was.", "In our tests the cohesive energies of 22 transition metals missed by 0.4 eV per atom on average, and a compound carries its elements' errors in proportion.", "The states at the Fermi level are averaged over about 0.1 eV.", "A label such as Pd1 counts that element's sites, in the structure's order.", "The formation energy is relative to bcc Mo, fcc Pd (ferromagnetic in r²SCAN, unlike the real metal; the moments lower that metal by about 10 meV per Pd atom) and fcc Al.", "Our list of phases has no other structure of this formula, so none was compared.", "r²SCAN can give a metal moments that are too large, or that the real one lacks, and can choose the wrong order."], "values": {"formation_energy_eV_per_atom": -0.321, "energy_above_hull_meV_per_atom": 47, "cohesive_energy_eV_per_atom": 4.55, "band_gap_eV": 0.0, "states_at_fermi_level_per_eV_per_atom": 0.42, "unenhanced_sommerfeld_coefficient_mJ_per_K2_per_mol_of_atoms": 0.98, "density_g_per_cm3": 10.74, "volume_Å3_per_atom": 14.72, "magnetic_order": "antiferromagnetic", "kind_of_order_is_decided_in_this_method": true, "net_moment_μB_per_formula_unit": 0.0, "dimensions_of_bonding": 3, "is_polar": false, "nearest_neighbours_Å": {"Mo–Pd": 2.75, "Pd–Al": 2.75, "Pd–Pd": 2.75}, "neighbours": {"Mo": "12 Pd at 2.75 Å [cuboctahedron]", "Pd1": "8 Pd at 2.75 Å and 4 Mo at 2.75 Å [cuboctahedron]", "Pd2": "4 Al at 2.75 Å and 8 Pd at 2.76 Å [cuboctahedron]", "Pd3": "2 Mo at 2.75 Å, 8 Pd (6 at 2.75 and 2 at 2.76 Å) and 2 Al at 2.76 Å [cuboctahedron]", "Al": "12 Pd (4 at 2.75 and 8 at 2.76 Å) [cuboctahedron]"}, "shortest_distances_of_other_pairs_Å": {"Mo–Mo": 3.89, "Al–Al": 3.89, "Mo–Al": 3.89}, "lowest_mixture_of_other_formulas": [{"formula": "Pd13Al5", "space_group": "C2/m", "share_of_atoms": 0.45, "formation_energy_eV_per_atom": -0.714, "structure_is_by_analogy": true}, {"formula": "MoPd2", "space_group": "Immm", "share_of_atoms": 0.287, "formation_energy_eV_per_atom": -0.079, "structure_is_from": "the Materials Project"}, {"formula": "MoPd8", "space_group": "I4/mmm", "share_of_atoms": 0.263, "formation_energy_eV_per_atom": -0.092, "structure_is_from": "Alexandria"}], "energy_above_that_mixture_meV_per_atom": 47}, "structure": {"cell": {"a": 3.888, "c": 7.79}, "sites": [["Mo", "1a", 0, 0, 0], ["Pd", "1c", 0.5, 0.5, 0], ["Pd", "1d", 0.5, 0.5, 0.5], ["Pd", "4i", 0, 0.5, 0.2491], ["Al", "1b", 0, 0, 0.5]], "relaxed_in": "r²SCAN", "before_relaxation": {"source": "a calculated one from the Alexandria database", "space_group": "P4/mmm", "cell": {"a": 3.921, "c": 7.869}, "sites": [["Mo", "1a", 0, 0, 0], ["Pd", "1c", 0.5, 0.5, 0], ["Pd", "1d", 0.5, 0.5, 0.5], ["Pd", "4i", 0, 0.5, 0.2483], ["Al", "1b", 0, 0, 0.5]]}}, "run_times": {"relaxation_and_ground_state": ["The learned potential PET-MAD, first guess at the structure, which DFT may not use (8 atoms): 12 s on 4 vCPUs (AMD EPYC).", "r²SCAN single point, 12 runs: from 7 s (8 atoms, 72 k-points, spin-polarised) to 28 s (16 atoms, 196 k-points, spin-polarised, light settings) on 4 vCPUs (AMD EPYC), summing to 3.5 min.", "r²SCAN single point, 4 runs (spin-polarised): from 14 s (16 atoms, 150 k-points, light settings) to 20 s (32 atoms, 100 k-points, light settings) on 16 vCPUs (AMD EPYC), summing to 66 s.", "r²SCAN relaxation (8 atoms, 300 k-points, spin-polarised, 5 steps): 8 s on 16 vCPUs (AMD EPYC).", "r²SCAN single point with band energies (16 atoms, 392 k-points, bands at 111 k-points, spin-polarised): 32 s on 16 vCPUs (AMD EPYC).", "Together these used 43 vCPU-minutes."]}}